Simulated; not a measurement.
{"formula": "Mg2Au3Bi", "space_group": "P4/mmm", "property": "plasma frequency and Fermi velocity", "method": {"name": "r²SCAN", "program": "The DFT code and BoltzTraP2 26.3.1", "known_error": "In our tests on 28 metals, its plasma frequencies missed the measured ones by 13% in the median and were mostly too high, most of all in the magnets Fe and FeSn, at 1.7 and 2.6 times the measured."}, "notes": ["BoltzTraP2 interpolated the bands from 424 irreducible k-points. The sums over the Fermi surface are at 300 K, without spin–orbit coupling. The plasma frequency is Drude's, unscreened. All electrons are taken to have one mean free path λ, which isn't calculated. Correlations that make electrons heavier are left out."], "values": {"plasma_frequency_eV": 6.91, "rms_fermi_velocity_1e5_m_per_s": 10.1, "resistivity_times_mean_free_path_1e-16_ohm_m2": 10.8, "lowest_plasma_frequency_eV": 6.38, "highest_plasma_frequency_eV": 7.16, "resistivity_times_mean_free_path_along_best_axis_1e-16_ohm_m2": 10.2, "resistivity_times_mean_free_path_along_worst_axis_1e-16_ohm_m2": 12.3}, "structure": {"cell": {"a": 3.383, "c": 10.356}, "sites": [["Mg", "2g", 0, 0, 0.1523], ["Au", "1c", 0.5, 0.5, 0], ["Au", "2h", 0.5, 0.5, 0.2902], ["Bi", "1b", 0, 0, 0.5]], "relaxed_in": "r²SCAN", "starting_structure": "a calculated one from the Alexandria database"}, "ground_state": {"method": "r²SCAN", "program": "dft", "energy_above_hull_meV_per_atom": 81, "magnetic_order": "none"}, "notes_on_the_results": {"notes": ["The plasma frequency is 7.16 eV in the ab plane and 6.38 along c, with a root mean square of 6.91. On their own k-mesh, these sums have 0.36 states per eV and atom at the Fermi level.", "The resistivity times λ is 10.2 × 10⁻¹⁶ Ω m² in the ab plane and 12.3 along c, with a harmonic mean of 10.8."]}, "run_times": {"this_property": ["r²SCAN single point with band energies, 2 runs (6 atoms, 384 k-points): 10 s (bands at 72 k-points) and 14 s (bands at 180 k-points) on 4 vCPUs (AMD EPYC).", "r²SCAN single point with band energies, 3 runs (6 atoms, 384 k-points): from 8 s to 9 s (both of those: bands at 320 k-points) on 16 vCPUs (AMD EPYC), summing to 25 s.", "BoltzTraP2, band interpolation and Boltzmann transport, 3 runs (6 atoms, 4 bands): from 12 s (72 irreducible k-points) to 12 s (424 irreducible k-points) on 4 vCPUs (AMD EPYC), summing to 36 s.", "Together these used 11 vCPU-minutes."]}}